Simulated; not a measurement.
{"molecule": "Ta(NtBu)F", "what": "The cross section and rate for the ionisation of (tert-butylimido)fluorotantalum by electrons, with its polarisability, in the gas", "formula": "C4H9FNTa", "ligands": {"NtBu": "tert-butylimido"}, "about": "Each species is calculated as one molecule in vacuum, in its lowest form found. Molecules are chosen to fill series, and some have never been made.", "series": ["The ions of M(NtBu)F, in the gas", "The ions of Ta(NtBu)X, in the gas", "The ions of Ta(NtBu)Fₙ, in the gas"], "method": {"structure": "The lowest form found of the neutral, a singlet, from starts that the learned potential OrbMol-v2 proposed. It was relaxed in ωB97X-D3(BJ), in PySCF.", "cross_section": "The binary-encounter-Bethe (BEB) model of Kim and Rudd (Phys. Rev. A 50, 3954), a formula with no fitted constant, on the binding and kinetic energies of Hartree–Fock orbitals from PySCF 2.15.1. Those are in def2-TZVP. The level with the largest share (92%) of the orbital that ωB97X-D3(BJ)'s ion lacks is moved to ωB97M-V's vertical ionisation energy, as is any that lies above that, and the others keep Hartree–Fock's energies, which are often too deep. The rates depend strongly on those levels, so they're rougher than the peak. It's the total over all the ions that a collision gives, but leaves out excitation followed by autoionisation. Orbitals of like energies are listed together. Atoms beyond Ne have that basis uncontracted, and SBKJC core potentials, after Huo and Kim (Chem. Phys. Lett. 319, 576). Ionisation from those cores is left out.", "on_G₀W₀'s_levels": "The same sum, on ωB97X-D3(BJ)'s orbitals in that basis, with their binding energies from PySCF's G₀W₀ (density-fitted, by analytic continuation), and with no level moved. Each estimates a band of the photoelectron spectrum, without spin–orbit coupling, though beyond about 20 eV a real band often breaks up into satellites. Levels that DFT puts deeper than 40 eV only keep DFT's energies, and are marked so. A level's make-up is Löwdin's, in the free atoms' orbitals. Each spin has levels of its own, which only roughly stand for the ion's multiplets.", "dipole_and_polarisability": "ωB97M-V without its VV10 term, in PySCF, with all electrons in x2c-TZVPPall and diffuse functions. The polarisability is the electronic part alone, from the dipole in small static fields."}, "checks_against_measurements": ["On 1 measured peak cross section of a transition metal's compound, BEB on Hartree–Fock's levels is off by 0.30 Å² (2.0%), but that is too few to judge. BEB on G₀W₀'s levels is off by 9.7%.", "The rates, and the cross sections away from the peak, aren't checked.", "On 23 measured first photoelectron bands of transition metals' compounds (mostly closed shells), G₀W₀ is off by a mean of 0.25 eV (2.6%) and at most 0.7 eV, which passes the limit of 5% that was set beforehand. Their deeper levels aren't checked.", "On 16 measured polarisabilities (of hydrides, halides, three metallocenes and OsO4), ωB97M-V is off by a mean of 0.31 Å³ (3.6%), which passes the limit of 6% that was set beforehand, as do its trends. It had no case like this one, so this counts as unchecked."], "doubts": ["Some of these results are doubtful; see the notes after them."], "vertical_ionisation_energy_eV": {"ωB97M-V": 7.34, "PBE0-D3(BJ)": 7.17, "r²SCAN-D4": 7.12, "B2GP-PLYP-D3(BJ)": 7.11, "CCSD(T)": 7.3}, "Hartree–Fock_orbitals_[binding_eV,kinetic_eV,electrons]": [[8.4, 24.1, 2, "moved to the ionisation energy"], [10.5, 40.6, 4], [13.1, 33.2, 4], [13.6, 40.4, 2], [13.9, 28.4, 2], [14.8, 26.9, 4], [16.4, 27.8, 4], [16.7, 38.7, 2], [17.4, 75.5, 4], [18.2, 80.1, 2], [19.9, 42.4, 2], [25.3, 34.8, 4], [26.6, 47.7, 2], [31.3, 42.6, 2], [41.6, 105.2, 2], [49.7, 47.6, 2], [50.9, 46.5, 4], [89.2, 35.9, 2], [305.5, 435.9, 8], [422.8, 602.0, 2], [714.9, 1013.4, 2]], "BEB_cross_section_Å²": {"8 eV": 0.216, "10 eV": 0.883, "12 eV": 1.75, "15 eV": 3.42, "20 eV": 7.18, "30 eV": 12.7, "50 eV": 17.3, "70 eV": 18.3, "100 eV": 17.9, "200 eV": 14.3, "500 eV": 8.51, "1000 eV": 5.19}, "its_peak": {"eV": 75, "Å²": 18.3}, "BEB_rate_coefficient_for_Maxwellian_electrons_m³_per_s": {"kT = 2 eV": {"value": 1e-15, "with_the_methods'_highest_and_lowest_ionisation_energies": [1e-15, 1.2e-15]}, "kT = 3 eV": {"value": 5.8e-15, "with_the_methods'_highest_and_lowest_ionisation_energies": [5.8e-15, 6.3e-15]}, "kT = 5 eV": {"value": 2.9e-14, "with_the_methods'_highest_and_lowest_ionisation_energies": [2.9e-14, 3.1e-14]}, "kT = 10 eV": {"value": 1.3e-13, "with_the_methods'_highest_and_lowest_ionisation_energies": [1.3e-13, 1.4e-13]}}, "on_G₀W₀'s_levels": {"G₀W₀_levels_[binding_eV,kinetic_eV,electrons,make-up]": [[7.3, 22.9, 2, "55% Ta 6s, 36% Ta 5d"], [9.9, 42.8, 4, "50% N 2p, 24% Ta 5d"], [12.3, 34.0, 4, "60% C 2p, 28% H 1s"], [12.6, 42.1, 2, "41% C 2p, 26% N 2p"], [13.2, 29.2, 2, "57% C 2p, 41% H 1s"], [14.0, 27.7, 4, "58% C 2p, 34% H 1s"], [14.9, 70.4, 2, "74% F 2p"], [15.0, 78.7, 2, "90% F 2p"], [15.3, 28.4, 2, "64% C 2p, 23% H 1s"], [15.3, 34.1, 2, "57% C 2p, 21% H 1s"], [15.6, 62.0, 2, "50% F 2p, 21% C 2p"], [15.9, 54.3, 2, "39% F 2p, 28% C 2p"], [17.8, 43.1, 2, "27% C 2p, 21% H 1s"], [22.4, 35.6, 4, "47% C 2s, 32% H 1s"], [22.9, 48.3, 2, "32% N 2s, 24% C 2s"], [26.7, 43.1, 2, "46% C 2s, 23% N 2s"], [35.5, 107.7, 2, "89% F 2s"], [45.8, 46.5, 6, "96% Ta 5p", "DFT's"], [80.1, 36.4, 2, "97% Ta 5s", "DFT's"], [279.7, 435.5, 8, "99% C 1s", "DFT's"], [391.8, 601.3, 2, "100% N 1s", "DFT's"], [673.5, 1012.9, 2, "100% F 1s", "DFT's"]], "BEB_cross_section_Å²": {"8 eV": 0.225, "10 eV": 0.944, "12 eV": 2.0, "15 eV": 4.14, "20 eV": 8.64, "30 eV": 14.8, "50 eV": 19.5, "70 eV": 20.5, "100 eV": 19.9, "200 eV": 15.9, "500 eV": 9.38, "1000 eV": 5.7}, "its_peak": {"eV": 72, "Å²": 20.5}, "BEB_rate_coefficient_for_Maxwellian_electrons_m³_per_s": {"kT = 2 eV": 1.2e-15, "kT = 3 eV": 6.8e-15, "kT = 5 eV": 3.5e-14, "kT = 10 eV": 1.6e-13}, "agreement": "Its first level, at 7.34 eV, is 1% above ωB97M-V's vertical ionisation energy without its spin–orbit shift. Its peak is 12% above that on Hartree–Fock's levels, and its rate at kT = 3 eV is 17% above theirs."}, "in_ωB97M-V": {"dipole_moment_D": 1.09, "mean_polarisability_Å³": 18.4}, "atoms_in_ωB97X-D3(BJ)_Å": "Ta 0.000 0.000 0.000; C 1.167 -3.467 -1.195; C 1.039 -2.974 0.252; C 0.165 -3.933 1.071; C 2.425 -2.828 0.895; N 0.402 -1.673 0.238; H 0.175 -3.538 -1.666; H 1.781 -2.769 -1.786; H 1.642 -4.461 -1.225; H -0.837 -4.016 0.623; H 0.053 -3.564 2.102; H 0.619 -4.936 1.104; H 3.045 -2.127 0.316; H 2.940 -3.802 0.931; H 2.333 -2.443 1.922; F 1.278 0.998 -0.944", "notes_on_the_results": {"doubts": ["In ωB97M-V, Ta(NtBu)F is a mixture of spins (⟨S²⟩ is 0.31, against 0.00 for a pure singlet), and no energy is corrected for that."]}, "run_times": ["ωB97X-D3(BJ) relaxations of a neutral species, with its vibrations, and its single points in four functionals and with spin–orbit coupling, and its ions at that structure, its Hartree–Fock orbitals and its dipole in small fields, in PySCF (16 atoms): 2,586 s on 8 vCPUs (AMD EPYC).", "ωB97X-D3(BJ) single points of a neutral and its cation, with the neutral's Hartree–Fock orbitals and G0W0 levels, in PySCF (16 atoms): 232 s on 8 vCPUs (Intel Xeon)."]}